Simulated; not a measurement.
{"formula": "ScNi5Zn7", "space_group": "Imm2", "property": "orbital make-up of the electronic states", "method": {"name": "r²SCAN, with Löwdin's projections of the states", "program": "our DFT code", "known_error": "In our tests on 61 crystals, our DFT code and VASP agreed within 0.05 eV on a centre and 1 point on a share nine times in ten, but another choice of orbitals often changes a share by 10 to 60% of itself, and typically moves a centre by 0.1 eV, or by 0.3 for an early metal's d and 0.7 for a metal's p."}, "notes": ["Our DFT code projects the states on free atoms' orbitals, made orthogonal by Löwdin's method, and our own script averages over energy, so counts and shares are approximate.", "A shell's centre is the mean energy of the middle 80% of its filled states, over all its element's atoms, and its marks are the means around their 10% and 90% points. Its count includes its share of the bonds, so a formally empty shell has one too.", "In our tests against measurement (in arXiv:1505.05245 and arXiv:2007.11150), r²SCAN put the d states of Zn and Cd 1.6 to 3.2 eV too high.", "Energies are from the Fermi level, and states are counted down to −12 eV, or −17 for Sc 3d and Zn 3d. A shell may have gaps between its marks, so its centre is a mean and needn't be a level. Weight in a distant band can pull a mark far out, and the centre too.", "Densities of states are of both spins, and are converged to about 5%, except beside narrow peaks and in dips. Those at the Fermi level are averaged over about 0.1 eV, so beside a steep edge they take in its tail.", "The d shell of Sc is wide enough to take in part of the neighbours' states, so its weight in the filled states and at the Fermi level can be too high."], "caution": "Some of these results are doubtful; see the notes after them.", "structure": {"cell": {"a": 4.93, "b": 8.333, "c": 8.279}, "sites": [["Sc", "2a", 0, 0, 0], ["Ni", "2b", 0, 0.5, 0.3077], ["Ni", "8e", 0.2476, 0.2476, 0.7836], ["Zn", "2a", 0, 0, 0.3516], ["Zn", "2a", 0, 0, 0.6751], ["Zn", "2b", 0, 0.5, 0.7557], ["Zn", "4d", 0, 0.291, 0.5295], ["Zn", "4d", 0, 0.342, 0.0397]], "relaxed_in": "r²SCAN", "starting_structure": "a calculated one from the Alexandria database"}, "values": {"filled_shells": {"Sc 3d": {"electrons_per_atom": 2.1, "centre_eV": -2.24, "lower_mark_eV": -5.9, "upper_mark_eV": -0.3}, "Ni 3d": {"electrons_per_atom": 9.0, "centre_eV": -1.89, "lower_mark_eV": -3.4, "upper_mark_eV": -0.8}, "Zn 3d": {"electrons_per_atom": 10.0, "centre_eV": -7.49, "lower_mark_eV": -8.0, "upper_mark_eV": -7.0}}, "states_at_the_fermi_level_per_eV_per_atom": 0.45, "mean_states_per_eV_per_atom_in_ranges_from_the_fermi_level": {"−1.5 to 0 eV": 1.02, "−0.3 to 0 eV": 0.43, "0 to 0.3 eV": 0.51, "0 to 1.5 eV": 0.46}, "shares_at_the_fermi_level_percent": {"Ni 3d": 42, "Sc 3d": 15, "Zn 3d": 1, "the rest": 42}, "states_at_the_fermi_level_per_eV_per_atom_of_its_element": {"Sc 3d": 0.88, "Ni 3d": 0.49, "Zn 3d": 0.011}}, "ground_state": {"method": "r²SCAN", "program": "our DFT code", "energy_above_hull_meV_per_atom": 23, "magnetic_order": "none"}, "notes_on_the_results": {"notes": ["Within 1.5 eV of the Fermi level the density of states, per eV and atom and averaged over about 0.1 eV, is highest (1.72) at −0.95 eV. Within 1.5 eV of the Fermi level it is lowest (0.37) at +0.75 eV.", "The rest of the states lies in shells that aren't named, such as most elements' outer s, or in no orbital, as between the atoms. At the Fermi level it is so large that the named shells are a poor description. Most metals' empty p shells aren't projected on, so their neighbours' counts and shares take in part of that weight."]}, "run_times": {"this_property": ["Our DFT code, r²SCAN single point with density of states (13 atoms, 9×9×9 k-mesh, 16×16×16 k-mesh for the density of states): 2.6 min on 16 vCPUs (AMD EPYC)."]}}